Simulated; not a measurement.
{"formula": "LaPdPt2Si2", "space_group": "P-3m1", "property": "orbital make-up of the electronic states", "method": {"name": "r²SCAN, with Löwdin's projections of the states", "program": "our DFT code", "known_error": "In our tests on 61 crystals, our DFT code and VASP agreed within 0.05 eV on a centre and 1 point on a share nine times in ten, but another choice of orbitals often changes a share by 10 to 60% of itself, and typically moves a centre by 0.1 eV, or by 0.3 for an early metal's d and 0.7 for a metal's p."}, "notes": ["Our DFT code projects the states on free atoms' orbitals, made orthogonal by Löwdin's method, and our own script averages over energy, so counts and shares are approximate.", "A shell's centre is the mean energy of the middle 80% of its filled states, over all its element's atoms, and its marks are the means around their 10% and 90% points. Its count includes its share of the bonds, so a formally empty shell has one too.", "Energies are from the Fermi level, and states are counted down to −12 eV, or −17 for La 5d and Si 3p. A shell may have gaps between its marks, so its centre is a mean and needn't be a level. Weight in a distant band can pull a mark far out, and the centre too.", "Densities of states are of both spins, and are converged to about 5%, except beside narrow peaks and in dips. Those at the Fermi level are averaged over about 0.1 eV, so beside a steep edge they take in its tail.", "The rest of the states lies in shells that aren't named, such as most elements' outer s, or in no orbital, as between the atoms. Most metals' empty p shells aren't projected on, so their neighbours' counts and shares take in part of that weight.", "The d shell of La is wide enough to take in part of the neighbours' states, so its weight in the filled states and at the Fermi level can be too high.", "The f shell of La is empty in the free atom, so its count is mixed in from other states, and its weight in the filled states and at the Fermi level depends much on the projection.", "These states are calculated without spin–orbit coupling, which would split Pt 5d."], "values": {"filled_shells": {"La 5d": {"electrons_per_atom": 2.0, "centre_eV": -2.88, "lower_mark_eV": -7.1, "upper_mark_eV": -0.6}, "La 4f": {"electrons_per_atom": 0.2, "centre_eV": -2.28, "lower_mark_eV": -5.3, "upper_mark_eV": -0.5}, "Pd 4d": {"electrons_per_atom": 9.3, "centre_eV": -3.79, "lower_mark_eV": -6.4, "upper_mark_eV": -2.1}, "Pt 5d": {"electrons_per_atom": 8.9, "centre_eV": -4.43, "lower_mark_eV": -6.5, "upper_mark_eV": -2.5}, "Si 3p": {"electrons_per_atom": 2.8, "centre_eV": -4.34, "lower_mark_eV": -7.3, "upper_mark_eV": -0.9}}, "states_at_the_fermi_level_per_eV_per_atom": 0.38, "mean_states_per_eV_per_atom_in_ranges_from_the_fermi_level": {"−1.5 to 0 eV": 0.39, "−0.3 to 0 eV": 0.22, "0 to 0.3 eV": 0.62, "0 to 1.5 eV": 0.46}, "shares_at_the_fermi_level_percent": {"Si 3p": 25, "Pt 5d": 24, "La 5d": 24, "Pd 4d": 12, "La 4f": 2, "the rest": 12}, "states_at_the_fermi_level_per_eV_per_atom_of_its_element": {"La 5d": 0.54, "La 4f": 0.05, "Pd 4d": 0.28, "Pt 5d": 0.28, "Si 3p": 0.28}}, "structure": {"cell": {"a": 4.211, "c": 7.069}, "sites": [["La", "1a", 0, 0, 0], ["Pd", "1b", 0, 0, 0.5], ["Pt", "2d", "1/3", "2/3", 0.3007], ["Si", "2d", "1/3", "2/3", 0.6718]], "relaxed_in": "r²SCAN", "starting_structure": "a calculated one from the Alexandria database"}, "ground_state": {"method": "r²SCAN", "program": "our DFT code", "energy_above_hull_meV_per_atom": 64, "magnetic_order": "none"}, "notes_on_the_results": {"notes": ["Within 1.5 eV of the Fermi level the density of states, per eV and atom and averaged over about 0.1 eV, is highest (0.66) at +0.20 eV. Within 1.5 eV of the Fermi level it is lowest (0.20) at −0.20 eV.", "The remaining notes are on the crystal's structure and ground state.", "Spin–orbit coupling takes the ground state's density of states at the Fermi level from 0.38 to 0.29 per eV per atom."]}, "run_times": {"this_property": ["Our DFT code, r²SCAN single point with density of states (6 atoms, 500 k-points, 3,240-point k-mesh for the density of states): 10 s on 16 vCPUs (Intel Xeon)."]}}